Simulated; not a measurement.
{"formula": "MnNiAs", "space_group": "Pnma", "property": "plasma frequency and Fermi velocity", "method": {"name": "r²SCAN", "program": "The DFT code and BoltzTraP2 26.3.1", "known_error": "In our tests on 28 metals, its plasma frequencies missed the measured ones by 13% in the median and were mostly too high, most of all in the magnets Fe and FeSn, at 1.7 and 2.6 times the measured."}, "notes": ["BoltzTraP2 interpolated the bands from 540 irreducible k-points. The sums over the Fermi surface are at 300 K, without spin–orbit coupling. The plasma frequency is Drude's, unscreened. All electrons are taken to have one mean free path λ, which isn't calculated. Correlations that make electrons heavier are left out.", "These are the figures of the magnetic order that is given, and can change much with that order.", "The remaining notes are on the crystal's structure and ground state.", "A real form can lie above another if it is made at high pressure or temperature. DFT can also misrank two forms, as r²SCAN puts rutile above anatase, and hcp Co above bcc.", "r²SCAN can give a metal moments that are too large, or that the real one lacks, and can choose the wrong order.", "r²SCAN's large moments on Mn made several metals' volumes over 5% too large in our tests."], "values": {"plasma_frequency_eV": 2.97, "rms_fermi_velocity_1e5_m_per_s": 4.42, "resistivity_times_mean_free_path_1e-16_ohm_m2": 27.0, "lowest_plasma_frequency_eV": 2.26, "highest_plasma_frequency_eV": 3.65, "resistivity_times_mean_free_path_along_best_axis_1e-16_ohm_m2": 18.9, "resistivity_times_mean_free_path_along_worst_axis_1e-16_ohm_m2": 48.6, "spin_polarisation_of_current_percent": 94}, "structure": {"cell": {"a": 6.268, "b": 3.813, "c": 6.957}, "sites": [["Mn", "4c", 0.0217, 0.25, 0.1817], ["Ni", "4c", 0.1378, 0.25, 0.5563], ["As", "4c", 0.261, 0.25, 0.8763]], "relaxed_in": "r²SCAN", "starting_structure": "a calculated one from the Materials Project"}, "ground_state": {"method": "r²SCAN", "program": "dft", "energy_above_hull_meV_per_atom": 17, "magnetic_order": "ferromagnetic"}, "notes_on_the_results": {"notes": ["The plasma frequency is 3.65 eV along b, 2.82 along c and 2.26 along a, with a root mean square of 2.97.", "The resistivity times λ is 18.9 × 10⁻¹⁶ Ω m² along b, 26.4 along c and 48.6 along a, with a harmonic mean of 27.0.", "The mean plasma frequency is 2.92 eV for the majority spin and 0.51 eV for the minority spin, which add in squares. In these sums the two spins have 0.21 and 0.03 states per eV and atom, with root-mean-square velocities of 4.60 and 2.33 × 10⁵ m/s. With one relaxation time, the current's spin polarisation is 94%, in favour of the majority spin.", "The remaining notes are on the crystal's structure and ground state.", "The crystal lies 17 meV per atom above another structure of this formula, one built by analogy with a form of MnNiSb, in space group F-43m."]}, "run_times": {"this_property": ["r²SCAN single point with band energies, 6 runs (12 atoms, 512 k-points, spin-polarised): from 23 s to 43 s (both of those: bands at 270 k-points) on 16 vCPUs, summing to 3.1 min.", "BoltzTraP2, band interpolation and Boltzmann transport, 3 runs (12 atoms): from 6 s (14 bands, 90 irreducible k-points) to 10 s (15 bands, 540 irreducible k-points) on 4 vCPUs (AMD EPYC), summing to 23 s.", "Together these used 52 vCPU-minutes."]}}